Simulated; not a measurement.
{"formula": "YbS", "space_group": "Fm-3m", "property": "orbital make-up of the electronic states", "method": {"name": "r²SCAN, with Löwdin's projections of the states", "program": "our DFT code", "known_error": "In our tests on 61 crystals, our DFT code and VASP agreed within 0.05 eV on a centre and 1 point on a share nine times in ten, but another choice of orbitals often changes a share by 10 to 60% of itself, and typically moves a centre by 0.1 eV, or by 0.3 for an early metal's d and 0.7 for a metal's p."}, "notes": ["Our DFT code projects the states on free atoms' orbitals, made orthogonal by Löwdin's method, and our own script averages over energy, so counts and shares are approximate.", "A shell's centre is the mean energy of the middle 80% of its filled states, over all its element's atoms, and its marks are the means around their 10% and 90% points. Its count includes its share of the bonds, so a formally empty shell has one too.", "Energies are from the Fermi level, and states are counted down to −12 eV, or −17 for Yb 5d and S 3p. A shell may have gaps between its marks, so its centre is a mean and needn't be a level. Weight in a distant band can pull a mark far out, and the centre too.", "Densities of states are of both spins, and are converged to about 5%, except beside narrow peaks and in dips. Those at the Fermi level are averaged over about 0.1 eV, so beside a steep edge they take in its tail.", "Most metals' empty p shells aren't projected on, so their neighbours' counts and shares take in part of that weight.", "The d shell of Yb is wide enough to take in part of the neighbours' states, so its weight in the filled states and at the Fermi level can be too high.", "These states are calculated without spin–orbit coupling, which would split Yb 4f.", "The remaining notes are on the crystal's structure and ground state.", "r²SCAN binds trivalent Yb too weakly, by about 0.6 eV for each Yb atom beyond its usual error, and divalent YbCl₂ by 0.4, in our tests against measurement."], "caution": "Some of these results are doubtful; see the notes after them.", "values": {"filled_shells": {"Yb 5d": {"electrons_per_atom": 1.7, "centre_eV": null, "lower_mark_eV": null, "upper_mark_eV": -1.1}, "Yb 4f": {"electrons_per_atom": 13.8, "centre_eV": -0.26, "lower_mark_eV": -0.3, "upper_mark_eV": -0.2}, "S 3p": {"electrons_per_atom": 4.6, "centre_eV": -4.56, "lower_mark_eV": -5.8, "upper_mark_eV": -3.8}}, "states_at_the_fermi_level_per_eV_per_atom": 0.51, "mean_states_per_eV_per_atom_in_ranges_from_the_fermi_level": {"−1.5 to 0 eV": 4.67, "−0.3 to 0 eV": 15.98, "0 to 0.3 eV": 0.17, "0 to 1.5 eV": 0.22}, "shares_at_the_fermi_level_percent": {"Yb 4f": 93, "Yb 5d": 4, "S 3p": 3}, "states_at_the_fermi_level_per_eV_per_atom_of_its_element": {"Yb 5d": 0.036, "Yb 4f": 0.94, "S 3p": 0.034}}, "structure": {"cell": {"a": 5.558}, "sites": [["Yb", "4a", 0, 0, 0], ["S", "4b", 0.5, 0.5, 0.5]], "relaxed_in": "r²SCAN", "starting_structure": "a measured one from the Crystallography Open Database"}, "ground_state": {"method": "r²SCAN", "program": "our DFT code", "energy_above_hull_meV_per_atom": 0, "magnetic_order": "none"}, "notes_on_the_results": {"notes": ["Part of Yb 5d lies far down, among the s bands, which pull its lower mark down to −14.2 eV, and can pull its centre too, which comes out at −6.14 eV, so neither is given as a value.", "Averaged over about 0.1 eV, the curve that gives the ranges' means has 1.074 at its own Fermi level, so the figures at the Fermi level depend much on how the states are smeared and sampled.", "Within 1.5 eV of the Fermi level the density of states, per eV and atom and averaged over about 0.1 eV, is highest (28.01) at −0.25 eV. It stays above half of that from −0.38 to −0.12 eV. Unaveraged, it is under 0.002, as in a gap or a very light band, from about −3.17 to −0.62 eV.", "The remaining notes are on the crystal's structure and ground state.", "Its volume ends 6% smaller than in the measured structure from which it began, which is beyond the usual error.", "r²SCAN puts ytterbium's filled 4f states too high, which often closes a gap. In that functional the crystal's electrons nearly fill whole bands, so the real one may well be a semiconductor.", "Spin–orbit coupling takes the ground state's density of states at the Fermi level from 0.51 to 1.00 per eV per atom. So large a change may come from a sharp peak, and is then unreliable."]}, "run_times": {"this_property": ["Our DFT code, r²SCAN single point with density of states (2 atoms, 11×11×11 k-mesh, 20×20×20 k-mesh for the density of states): 6 s on 4 vCPUs (AMD EPYC)."]}}